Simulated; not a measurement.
{"subject": "A step of wet etching: the In–As bond of In(OH)₂(H₂O)–AsH₂, attacked in water by Br₂, as an oxidant, with 3 further water molecules", "context": "The cluster is a free molecule that stands for one site of InAs, with no lattice to hold it. A metal starts with at most four neighbours here, fewer than it has in many solids, and so may react far more easily than its film. Its levels include its uptake of water, which is taken to be fast, so they aren't like for like with a nonmetal's. It can take up only the case's own few waters, which it shares with any second metal, so it may still have too few. The etchant is met in bromine water, and HBr with an oxidant. Clusters and etchants are crossed systematically, so this needn't be a workable etch, and one step's rate isn't a film's etch rate.", "cluster_smiles": "[OH][In:1]([OH])(<-[OH2])[AsH2:2]", "etchant_smiles": "[Br:3][Br:4]", "numbered_atoms": "1 is the centre, 2 leaves it, and 3 or an atom like it attacks, and parts from 4. Protons on N, O, S and halogens are free to move, so the names are of the starting forms.", "total_charge": 0, "method": {"search": "A learned potential (OrbMol-v2), with a correction for the solvent that we fitted to DFT, searched at random for the complexes, intermediates and saddles, with protons passing directly or by way of the other molecules. It kept only paths on which the named etchant breaks the named bond, though a water may bind the centre too, and which leave the cluster's other bonds whole. So an attack by another of the molecules, on another bond or on a capping group may be faster. Most of that search ran on a quicker network that we taught to copy the potential, which then refined the lowest. A second search tried more of the waters on each metal, and other ways of sharing them and their protons, at the minima and saddles of the likelier paths, and a third did so again at those that then seemed to decide the barrier. DFT converged those that seemed clearly lower, and ωB97M-V chose among them. B3LYP-D4 binds each of a metal's ligands about 10 kJ/mol more weakly than ωB97M-V. That, and its liking for H₃O⁺, were then allowed for in choosing those forms, the paths and the side wells. All structures are closed shells, so no path by way of radicals, or of the solid's own electrons and holes, was searched.", "structures_and_vibrations": "B3LYP-D4 in PySCF, in a C-PCM continuum of water with SMD's radii (but at least 2 Å for metals), then converged the lowest candidates, followed each saddle downhill to both its ends by relaxations in short steps, and gave the vibrations, by differences of its forces. Its basis is def2-SVP on H to F, and def2-TZVP on heavier atoms without the main groups' f functions, with diffuse functions on N, chalcogens and halogens. Every structure, vibration and energy here is from DFT or beyond. ", "energies": "Final energies are single points by PySCF, in the def2-TZVPD basis with density fitting, in SMD's continuum of water at 25 °C, with SMD18's radii for Br and I and at least 2 Å for each metal. Elements past Kr have def2's scalar-relativistic core potentials, and there is no other relativity, no spin–orbit coupling and no counterpoise correction. The second continuum is C-PCM, with 1.2 times the van der Waals radii (1.32 Å for H, and at least 2.4 Å for metals) and no surface tensions. The values in a vacuum are on the same structures. There most ions with two or more negative charges don't bind their last electrons, which only the basis holds in. CCSD(T) is a composite estimate of its basis limit in a vacuum, with ωB97M-V's solvation energy added: Hartree–Fock in quadruple zeta, MP2's correlation extrapolated from triple and quadruple zeta (both by PySCF), and Psi4's DLPNO-CCSD(T) less its local MP2 in triple zeta, with its normal cut-offs, but for a tight one on pairs and looser ones on triples. The bases are jun-cc-pV(n+d)Z for H, B to F and Al to Cl, cc-pwCVnZ for the d block, and aug-cc-pwCVnZ less its highest diffuse shell for the heavier p block, with core potentials from Cu on. The d block's outer cores and the heavier p block's d shells are correlated, and other cores are frozen. On 14 small reactions of ours, the local approximation was 0.014 eV (0.6% of their mean size) from canonical CCSD(T) on average, and at most 0.04 eV (3%), and bound every complex a little too weakly.", "charges_and_bond_orders": "Charges, Wiberg's bond orders (both in intrinsic atomic orbitals) and frontier levels are ωB97M-V's in SMD. Atoms are numbered by their lines in that point's own structure, and angles are in degrees.", "free_energies": "A free energy adds to each method's energy the zero-point and thermal terms of a rigid rotor and harmonic oscillator, with Grimme's free-rotor entropy for soft modes, at 1 mol/L. Each state is the lowest arrangement that was found for it, with no symmetry number or entropy of conformers, so values are for one bond. Changes of conformer and of hydrogen bonds, the moves of protons away from an intermediate's centre or within the reactants' and products' complexes, and a metal's uptake of water are all taken to be fast.", "barriers_and_rates": "The barrier is the largest rise in free energy along the path, from the separate reactants, their complex, or any intermediate that is reached before that rise's top. B3LYP-D4, with estimated thermal terms, judges which minima off the path are so reached. But where such a minimum seemed deep enough to raise the barrier, and its way in lay within about 30 kJ/mol of that top, ωB97M-V at 25 °C settles it for all methods. Every method's barrier is along the path that is lowest by ωB97M-V, which needn't be its own lowest. Rates are Eyring's, with no tunnelling or recrossing. The continuum is that of pure water at 25 °C at every temperature, which is a rough stand-in for a hot or concentrated bath, and its own entropy is counted in the energy. Bringing molecules together costs a gas's entropy here, so a barrier from the separate reactants probably grows too fast with temperature, by roughly 15 kJ/mol in 100 K, and these rates give no reliable activation energy."}, "known_errors": "These calculations missed their check against measurements, in every method. On 31 measured rates of molecules in water, ωB97M-V's barriers are 13 kJ/mol (17%) off on average, which is over a hundredfold in rate. It orders 49 of 53 clearly different pairs of molecules' rates rightly, but its differences are about as far off as the measured ones are large. Against 19 etch rates of Si, Ge and their compounds, each taken as one site's barrier, it's 27 kJ/mol (30%) off, and orders only 16 of 21 clear pairs rightly, so it doesn't predict selectivities. Its 22 activation energies are 30 kJ/mol (51%) too low on average. No molecule tested an oxidation, fluoride's attack on Si, or any bond of Si or Ge but Si–O, and nothing tested HfO₂, ZrO₂, a low-k film or any III–V compound but AlN. For metals, ωB97M-V's barriers are 15 kJ/mol (29%) too low on average for eight exchanges on dissolved Al and Ga. Against nine etch rates of metals' oxides they are 44 (54%) too low, and order only 8 of 14 clear pairs rightly. The products' complex is the lowest oxidised form that was found, which may lie further steps beyond the last saddle. In our own tests, three new searches in place of the one, with an earlier and less thorough way of following them up, moved 102 barriers by 4 kJ/mol (6%) on average, 13 of them by over 10, and by at most 26. Converging and vibrating the structures again in a triple-zeta basis on every atom moved 21 smaller cases' barriers by 1.2 kJ/mol (1.4%) on average, and by at most 4. The forces leave out the grid's response. Adding it, on a finer grid, moved 34 structures' free energies by 0.3 kJ/mol on average (0.4% of a typical barrier), and by at most 3.", "separate_reactants": {"about": "The zero of every level is the cluster alone at 1 mol/L, and the etchant together with its waters at 1 mol/L, each in the continuum. Its metal has taken up no more water there, so the other levels include any that it then binds.", "cluster": {"centre": "In2", "centre's_charge": 1.33, "centre's_neighbours": [{"atoms": "In2–As5", "group": "AsH₂, which leaves", "length_ang": 2.59, "bond_order": 0.94, "charge": -0.16}, {"atoms": "In2–O1", "group": "OH", "length_ang": 2.078, "bond_order": 0.55, "charge": -1.02, "hydrogen_bonds_accepted": 0, "angle_from_the_leaving_atom": 128}, {"atoms": "In2–O3", "group": "OH₂", "length_ang": 2.346, "bond_order": 0.23, "charge": -0.73, "hydrogen_bonds_accepted": 0, "angle_from_the_leaving_atom": 106}, {"atoms": "In2–O4", "group": "OH", "length_ang": 2.08, "bond_order": 0.55, "charge": -1.02, "hydrogen_bonds_accepted": 0, "angle_from_the_leaving_atom": 128}], "highest_filled_eV": -8.872, "lowest_empty_eV": 0.272}, "etchant_with_its_waters": {"molecules": "Br₂ + 3 H₂O", "highest_filled_eV": -10.141}}, "mechanism": "oxidation in several steps", "lowest_path_found": [{"point": "held point 1", "what": "No lower saddle was found for this part, in which As5–Br7 forms and Br6–Br7 breaks. In its place this is the structure relaxed with As5–Br7 held apart, from which DFT falls to the bonded side when it's let go.", "force_left_on_that_bond_eV_per_ang": 0.12, "free_energy_at_25_C_kJ_per_mol": {"ωB97M-V": 4.7, "PBE0-D3(BJ)": 4.2, "r²SCAN-D4": 1.9, "LC-ωPBE-D3(BJ)": 2.3, "ωB97M-V in C-PCM": -11.2}, "energy_without_thermal_terms_by_ωB97M-V_kJ_per_mol": -63.3, "centre": "In2", "centre's_charge": 1.28, "centre's_neighbours": [{"atoms": "In2–As5", "group": "AsH₂, which leaves", "length_ang": 2.599, "bond_order": 0.92, "charge": -0.17}, {"atoms": "In2–O1", "group": "OH", "length_ang": 2.104, "bond_order": 0.49, "charge": -0.95, "hydrogen_bonds_accepted": 1, "angle_from_the_leaving_atom": 133}, {"atoms": "In2–O3", "group": "OH", "length_ang": 2.103, "bond_order": 0.5, "charge": -0.95, "hydrogen_bonds_accepted": 1, "angle_from_the_leaving_atom": 130}, {"atoms": "In2–O4", "group": "OH₂", "length_ang": 2.452, "bond_order": 0.2, "charge": -0.76, "hydrogen_bonds_accepted": 0, "angle_from_the_leaving_atom": 92}, {"atoms": "In2–O8", "group": "OH₂", "length_ang": 2.428, "bond_order": 0.21, "charge": -0.75, "hydrogen_bonds_accepted": 0, "angle_from_the_leaving_atom": 97}], "other_changing_bonds": [{"atoms": "As5–Br7", "length_ang": 4.386, "bond_order": 0}], "other_imaginary_modes_counted_as_real_per_cm": ["11i"]}, {"point": "intermediate 1", "what": "an intermediate with the bond whole, and no new group other than water on the metal, after the oxidant has split", "molecules": "AsInH₁₀O₅Br⁺ + Br⁻ + H₂O", "free_energy_at_25_C_kJ_per_mol": {"ωB97M-V": -175.7, "PBE0-D3(BJ)": -164.8, "r²SCAN-D4": -174.0, "LC-ωPBE-D3(BJ)": -182.4, "ωB97M-V in C-PCM": -171.7}, "energy_without_thermal_terms_by_ωB97M-V_kJ_per_mol": -251.8, "centre": "In2", "centre's_charge": 1.51, "centre's_neighbours": [{"atoms": "In2–As5", "group": "AsH₂(Br), which leaves", "length_ang": 3.035, "bond_order": 0.3, "charge": 0.45}, {"atoms": "In2–O1", "group": "OH", "length_ang": 2.049, "bond_order": 0.59, "charge": -0.98, "hydrogen_bonds_accepted": 0, "angle_from_the_leaving_atom": 88}, {"atoms": "In2–O3", "group": "OH", "length_ang": 2.071, "bond_order": 0.53, "charge": -0.94, "hydrogen_bonds_accepted": 1, "angle_from_the_leaving_atom": 80}, {"atoms": "In2–O4", "group": "OH₂", "length_ang": 2.272, "bond_order": 0.28, "charge": -0.73, "hydrogen_bonds_accepted": 0, "angle_from_the_leaving_atom": 172}, {"atoms": "In2–O9", "group": "OH₂", "length_ang": 2.322, "bond_order": 0.25, "charge": -0.71, "hydrogen_bonds_accepted": 0, "angle_from_the_leaving_atom": 97}, {"atoms": "In2–O10", "group": "OH₂", "length_ang": 2.274, "bond_order": 0.29, "charge": -0.75, "hydrogen_bonds_accepted": 0, "angle_from_the_leaving_atom": 86}]}, {"point": "held point 2", "what": "No lower saddle was found for this part, in which As5–Br6 forms and In2–As5 breaks. In its place this is the structure relaxed with As5–Br6 held apart, from which DFT falls to the bonded side when it's let go.", "force_left_on_that_bond_eV_per_ang": 0.06, "free_energy_at_25_C_kJ_per_mol": {"ωB97M-V": -175.5, "PBE0-D3(BJ)": -163.7, "r²SCAN-D4": -172.3, "LC-ωPBE-D3(BJ)": -183.3, "ωB97M-V in C-PCM": -170.5}, "energy_without_thermal_terms_by_ωB97M-V_kJ_per_mol": -254.0, "centre": "In2", "centre's_charge": 1.53, "centre's_neighbours": [{"atoms": "In2–As5", "group": "AsH₂(Br), which leaves", "length_ang": 3.091, "bond_order": 0.28, "charge": 0.43}, {"atoms": "In2–O1", "group": "OH", "length_ang": 2.062, "bond_order": 0.59, "charge": -1.0, "hydrogen_bonds_accepted": 0, "angle_from_the_leaving_atom": 166}, {"atoms": "In2–O3", "group": "OH", "length_ang": 2.085, "bond_order": 0.53, "charge": -0.94, "hydrogen_bonds_accepted": 1, "angle_from_the_leaving_atom": 80}, {"atoms": "In2–O4", "group": "OH₂", "length_ang": 2.296, "bond_order": 0.25, "charge": -0.71, "hydrogen_bonds_accepted": 0, "angle_from_the_leaving_atom": 78}, {"atoms": "In2–O8", "group": "OH₂", "length_ang": 2.255, "bond_order": 0.29, "charge": -0.72, "hydrogen_bonds_accepted": 0, "angle_from_the_leaving_atom": 77}, {"atoms": "In2–O10", "group": "OH₂", "length_ang": 2.256, "bond_order": 0.29, "charge": -0.74, "hydrogen_bonds_accepted": 0, "angle_from_the_leaving_atom": 80}], "other_changing_bonds": [{"atoms": "As5–Br6", "length_ang": 3.988, "bond_order": 0}], "other_imaginary_modes_counted_as_real_per_cm": ["68i"]}, {"point": "the products' complex", "molecules": "InH₇O₄Br₂ + AsH₃O + H₂O", "free_energy_at_25_C_kJ_per_mol": {"ωB97M-V": -254.9, "PBE0-D3(BJ)": -239.4, "r²SCAN-D4": -253.0, "LC-ωPBE-D3(BJ)": -258.3, "ωB97M-V in C-PCM": -271.7}, "energy_without_thermal_terms_by_ωB97M-V_kJ_per_mol": -345.3, "centre": "In2", "centre's_charge": 1.24, "centre's_neighbours": [{"atoms": "In2–As5", "group": "AsH₂(O), which leaves", "length_ang": 4.759, "bond_order": 0, "charge": 0.56}, {"atoms": "In2–O1", "group": "OH", "length_ang": 2.129, "bond_order": 0.43, "charge": -0.9, "hydrogen_bonds_accepted": 2}, {"atoms": "In2–O3", "group": "OH₂", "length_ang": 2.347, "bond_order": 0.23, "charge": -0.72, "hydrogen_bonds_accepted": 0}, {"atoms": "In2–O4", "group": "OH₂", "length_ang": 2.305, "bond_order": 0.26, "charge": -0.74, "hydrogen_bonds_accepted": 0}, {"atoms": "In2–Br6", "group": "Br", "length_ang": 2.615, "bond_order": 0.71, "charge": -0.51, "hydrogen_bonds_accepted": 0}, {"atoms": "In2–Br7", "group": "Br", "length_ang": 2.637, "bond_order": 0.68, "charge": -0.53, "hydrogen_bonds_accepted": 0}, {"atoms": "In2–O8", "group": "OH₂", "length_ang": 2.284, "bond_order": 0.27, "charge": -0.74, "hydrogen_bonds_accepted": 0}]}], "barrier": {"at_25_C_kJ_per_mol": {"ωB97M-V": 4.7, "PBE0-D3(BJ)": 4.2, "r²SCAN-D4": 1.9, "LC-ωPBE-D3(BJ)": 2.3, "ωB97M-V in C-PCM": 1.2}, "range_over_the_methods_kJ_per_mol": 3.5, "by_ωB97M-V_it_runs": "from the separate reactants to held point 1", "its_parts_by_ωB97M-V_kJ_per_mol": {"energy_in_a_vacuum": -164.7, "the_continuum": 101.4, "zero_point_energy": 7.9, "thermal_enthalpy": -4.0, "minus_T_times_entropy": 64.0}, "the_same_rise_by_the_structures'_B3LYP-D4_kJ_per_mol": 8.6}, "rates": [{"celsius": 25, "barrier_by_ωB97M-V_kJ_per_mol": 4.7, "log10_of_the_rate_per_second_with_1_mol_per_L_of_etchant": {"ωB97M-V": 12.0, "PBE0-D3(BJ)": 12.0, "r²SCAN-D4": 12.5, "LC-ωPBE-D3(BJ)": 12.4, "ωB97M-V in C-PCM": 12.6}}, {"celsius": 80, "barrier_by_ωB97M-V_kJ_per_mol": 16.7, "log10_of_the_rate_per_second_with_1_mol_per_L_of_etchant": {"ωB97M-V": 10.4, "PBE0-D3(BJ)": 10.5, "r²SCAN-D4": 10.8, "LC-ωPBE-D3(BJ)": 10.8, "ωB97M-V in C-PCM": 12.6}}], "no_reactants'_complex": "By ωB97M-V at 25 °C, the lowest that was found lies above both the separate reactants and a saddle or held point that leads on from it, so it's left out, and the path starts from the separate reactants.", "another_path": {"mechanism": "oxidation in several steps", "points": ["held point 1", "intermediate 1", {"point": "held point 3", "what": "No lower saddle was found for this part, in which As5–Br7 forms. In its place this is the structure relaxed with As5–Br7 held apart, from which DFT falls to the bonded side when it's let go.", "force_left_on_that_bond_eV_per_ang": 0.06, "free_energy_at_25_C_kJ_per_mol": {"ωB97M-V": -174.5, "PBE0-D3(BJ)": -164.2, "r²SCAN-D4": -174.1, "LC-ωPBE-D3(BJ)": -183.0, "ωB97M-V in C-PCM": -173.5}, "energy_without_thermal_terms_by_ωB97M-V_kJ_per_mol": -254.6, "centre": "In2", "centre's_charge": 1.5, "centre's_neighbours": [{"atoms": "In2–As5", "group": "AsH₂(Br), which leaves", "length_ang": 2.988, "bond_order": 0.31, "charge": 0.44}, {"atoms": "In2–O1", "group": "OH", "length_ang": 2.051, "bond_order": 0.59, "charge": -0.99, "hydrogen_bonds_accepted": 0, "angle_from_the_leaving_atom": 92}, {"atoms": "In2–O3", "group": "OH₂", "length_ang": 2.28, "bond_order": 0.28, "charge": -0.74, "hydrogen_bonds_accepted": 0, "angle_from_the_leaving_atom": 90}, {"atoms": "In2–O4", "group": "OH₂", "length_ang": 2.305, "bond_order": 0.26, "charge": -0.73, "hydrogen_bonds_accepted": 0, "angle_from_the_leaving_atom": 87}, {"atoms": "In2–O8", "group": "OH₂", "length_ang": 2.279, "bond_order": 0.26, "charge": -0.71, "hydrogen_bonds_accepted": 0, "angle_from_the_leaving_atom": 176}, {"atoms": "In2–O10", "group": "OH", "length_ang": 2.071, "bond_order": 0.53, "charge": -0.94, "hydrogen_bonds_accepted": 1, "angle_from_the_leaving_atom": 86}], "other_changing_bonds": [{"atoms": "As5–Br7", "length_ang": 3.988, "bond_order": 0}]}, {"point": "intermediate 2", "what": "an intermediate with the bond whole, and no new group other than water on the metal, after the oxidant has split", "molecules": "AsInH₁₀O₅Br₂ + H₂O", "free_energy_at_25_C_kJ_per_mol": {"ωB97M-V": -184.6, "PBE0-D3(BJ)": -182.8, "r²SCAN-D4": -194.5, "LC-ωPBE-D3(BJ)": -187.7, "ωB97M-V in C-PCM": -187.4}, "energy_without_thermal_terms_by_ωB97M-V_kJ_per_mol": -262.3, "centre": "In2", "centre's_charge": 1.54, "centre's_neighbours": [{"atoms": "In2–As5", "group": "AsH₂(Br)(Br), which leaves", "length_ang": 3.242, "bond_order": 0.21, "charge": 0.39}, {"atoms": "In2–O1", "group": "OH", "length_ang": 2.061, "bond_order": 0.55, "charge": -0.94, "hydrogen_bonds_accepted": 1, "angle_from_the_leaving_atom": 83}, {"atoms": "In2–O3", "group": "OH₂", "length_ang": 2.295, "bond_order": 0.26, "charge": -0.72, "hydrogen_bonds_accepted": 0, "angle_from_the_leaving_atom": 85}, {"atoms": "In2–O4", "group": "OH₂", "length_ang": 2.305, "bond_order": 0.26, "charge": -0.72, "hydrogen_bonds_accepted": 0, "angle_from_the_leaving_atom": 86}, {"atoms": "In2–O8", "group": "OH₂", "length_ang": 2.23, "bond_order": 0.3, "charge": -0.73, "hydrogen_bonds_accepted": 0, "angle_from_the_leaving_atom": 177}, {"atoms": "In2–O10", "group": "OH", "length_ang": 2.041, "bond_order": 0.61, "charge": -0.98, "hydrogen_bonds_accepted": 0, "angle_from_the_leaving_atom": 84}], "imaginary_modes_counted_as_real_per_cm": ["22i", "7i"]}, {"point": "held point 4", "what": "No lower saddle was found for this part, in which In2–As5 breaks. In its place this is the structure relaxed with In2–Br7 held apart, from which DFT falls to this part's other end when it's let go. But that descent doesn't close the held bond, and stops with those atoms still 4.30 Å apart.", "force_left_on_that_bond_eV_per_ang": 0.15, "free_energy_at_25_C_kJ_per_mol": {"ωB97M-V": -179.2, "PBE0-D3(BJ)": -175.7, "r²SCAN-D4": -187.0, "LC-ωPBE-D3(BJ)": -180.8, "ωB97M-V in C-PCM": -177.7}, "energy_without_thermal_terms_by_ωB97M-V_kJ_per_mol": -259.3, "centre": "In2", "centre's_charge": 1.57, "centre's_neighbours": [{"atoms": "In2–As5", "group": "AsH₂(Br)(Br), which leaves", "length_ang": 3.421, "bond_order": 0.17, "charge": 0.39}, {"atoms": "In2–O1", "group": "OH₂", "length_ang": 2.314, "bond_order": 0.26, "charge": -0.72, "hydrogen_bonds_accepted": 0, "angle_from_the_leaving_atom": 79}, {"atoms": "In2–O3", "group": "OH", "length_ang": 2.039, "bond_order": 0.62, "charge": -0.97, "hydrogen_bonds_accepted": 0, "angle_from_the_leaving_atom": 88}, {"atoms": "In2–O4", "group": "OH₂", "length_ang": 2.275, "bond_order": 0.29, "charge": -0.74, "hydrogen_bonds_accepted": 0, "angle_from_the_leaving_atom": 83}, {"atoms": "In2–Br7", "group": "Br(As)", "length_ang": 4.615, "bond_order": 0, "charge": -0.59, "hydrogen_bonds_accepted": 1, "angle_from_the_leaving_atom": 36}, {"atoms": "In2–O9", "group": "OH", "length_ang": 2.058, "bond_order": 0.56, "charge": -0.93, "hydrogen_bonds_accepted": 1, "angle_from_the_leaving_atom": 83}, {"atoms": "In2–O10", "group": "OH₂", "length_ang": 2.239, "bond_order": 0.29, "charge": -0.71, "hydrogen_bonds_accepted": 0, "angle_from_the_leaving_atom": 174}]}, "the products' complex"], "barrier_at_25_C_kJ_per_mol": {"ωB97M-V": 5.3, "PBE0-D3(BJ)": 7.1, "r²SCAN-D4": 7.5, "LC-ωPBE-D3(BJ)": 7.0, "ωB97M-V in C-PCM": 9.6}}, "ways_into_side_wells": [{"from": "intermediate 2", "to": "an intermediate with the bond whole, and a new group other than water on the metal, after the oxidant has split", "point": "saddle 1", "what": "Between the two ends of its descents, In2–Br7 forms and As5–Br7 breaks.", "unstable_mode_per_cm": "34i", "that_mode_mostly_changes": ["In2–Br7"], "free_energy_at_25_C_kJ_per_mol": {"ωB97M-V": -160.6, "PBE0-D3(BJ)": -163.4, "r²SCAN-D4": -167.5, "LC-ωPBE-D3(BJ)": -174.7, "ωB97M-V in C-PCM": -161.6}, "energy_without_thermal_terms_by_ωB97M-V_kJ_per_mol": -243.5, "centre": "In2", "centre's_charge": 1.42, "centre's_neighbours": [{"atoms": "In2–As5", "group": "AsH₂(Br)(Br), which leaves", "length_ang": 2.735, "bond_order": 0.48, "charge": 0.43}, {"atoms": "In2–O1", "group": "OH₂", "length_ang": 2.291, "bond_order": 0.27, "charge": -0.74, "hydrogen_bonds_accepted": 0, "angle_from_the_leaving_atom": 86}, {"atoms": "In2–O3", "group": "OH", "length_ang": 2.05, "bond_order": 0.6, "charge": -0.99, "hydrogen_bonds_accepted": 0, "angle_from_the_leaving_atom": 135}, {"atoms": "In2–O4", "group": "OH₂", "length_ang": 2.301, "bond_order": 0.27, "charge": -0.74, "hydrogen_bonds_accepted": 0, "angle_from_the_leaving_atom": 85}, {"atoms": "In2–Br7", "group": "Br(As)", "length_ang": 3.335, "bond_order": 0.19, "charge": -0.64, "hydrogen_bonds_accepted": 1, "angle_from_the_leaving_atom": 59}, {"atoms": "In2–O8", "group": "OH", "length_ang": 2.073, "bond_order": 0.55, "charge": -0.94, "hydrogen_bonds_accepted": 1, "angle_from_the_leaving_atom": 105}], "other_changing_bonds": [{"atoms": "As5–Br7", "length_ang": 3.015, "bond_order": 0.21}]}, {"from": "an intermediate with the bond whole, and a new group other than water on the metal, after the oxidant has split", "to": "an intermediate with the bond whole, and a new group other than water on the metal, after the oxidant has split", "point": "held point 5", "what": "No lower saddle was found for this part, in which As5–O9 forms. In its place this is the structure relaxed with As5–O9 held apart, from which DFT falls to the bonded side when it's let go.", "force_left_on_that_bond_eV_per_ang": 0.04, "free_energy_at_25_C_kJ_per_mol": {"ωB97M-V": -189.9, "PBE0-D3(BJ)": -190.4, "r²SCAN-D4": -189.7, "LC-ωPBE-D3(BJ)": -202.7, "ωB97M-V in C-PCM": -185.9}, "energy_without_thermal_terms_by_ωB97M-V_kJ_per_mol": -268.7, "centre": "In2", "centre's_charge": 1.35, "centre's_neighbours": [{"atoms": "In2–As5", "group": "AsH₂(Br), which leaves", "length_ang": 3.073, "bond_order": 0.28, "charge": 0.44}, {"atoms": "In2–O1", "group": "OH", "length_ang": 2.059, "bond_order": 0.55, "charge": -0.93, "hydrogen_bonds_accepted": 1, "angle_from_the_leaving_atom": 85}, {"atoms": "In2–O3", "group": "OH", "length_ang": 2.077, "bond_order": 0.51, "charge": -0.89, "hydrogen_bonds_accepted": 2, "angle_from_the_leaving_atom": 82}, {"atoms": "In2–O4", "group": "OH₂", "length_ang": 2.265, "bond_order": 0.28, "charge": -0.74, "hydrogen_bonds_accepted": 0, "angle_from_the_leaving_atom": 166}, {"atoms": "In2–Br6", "group": "Br", "length_ang": 2.548, "bond_order": 0.81, "charge": -0.45, "hydrogen_bonds_accepted": 0, "angle_from_the_leaving_atom": 95}], "other_changing_bonds": [{"atoms": "As5–O9", "length_ang": 3.449, "bond_order": 0}], "other_imaginary_modes_counted_as_real_per_cm": ["25i"]}, {"from": "an intermediate with the bond whole, and a new group other than water on the metal, after the oxidant has split", "to": "an intermediate with the bond whole, and a new group other than water on the metal, after the oxidant has split", "point": "saddle 2", "what": "Between the two ends of its descents, In2–Br7 forms, As5–Br7 breaks, H17 moves from O8 to O1 and H20 moves from O9 to O8.", "unstable_mode_per_cm": "666i", "that_mode_mostly_changes": ["O8–H20", "O9–H20"], "free_energy_at_25_C_kJ_per_mol": {"ωB97M-V": -167.0, "PBE0-D3(BJ)": -174.1, "r²SCAN-D4": -179.3, "LC-ωPBE-D3(BJ)": -186.5, "ωB97M-V in C-PCM": -160.6}, "energy_without_thermal_terms_by_ωB97M-V_kJ_per_mol": -244.6, "centre": "In2", "centre's_charge": 1.27, "centre's_neighbours": [{"atoms": "In2–As5", "group": "AsH₂(Br)(O), which leaves", "length_ang": 2.747, "bond_order": 0.49, "charge": 0.64}, {"atoms": "In2–O1", "group": "OH", "length_ang": 2.09, "bond_order": 0.5, "charge": -0.91, "hydrogen_bonds_accepted": 1, "angle_from_the_leaving_atom": 113}, {"atoms": "In2–O3", "group": "OH", "length_ang": 2.058, "bond_order": 0.59, "charge": -0.99, "hydrogen_bonds_accepted": 0, "angle_from_the_leaving_atom": 114}, {"atoms": "In2–O4", "group": "OH₂", "length_ang": 2.344, "bond_order": 0.23, "charge": -0.75, "hydrogen_bonds_accepted": 0, "angle_from_the_leaving_atom": 81}, {"atoms": "In2–Br6", "group": "Br", "length_ang": 2.655, "bond_order": 0.66, "charge": -0.54, "hydrogen_bonds_accepted": 0, "angle_from_the_leaving_atom": 93}, {"atoms": "In2–Br7", "group": "Br(As)", "length_ang": 3.825, "bond_order": 0.07, "charge": -0.64, "hydrogen_bonds_accepted": 2, "angle_from_the_leaving_atom": 48}], "other_changing_bonds": [{"atoms": "O1–H17", "length_ang": 1.498, "bond_order": 0.21}, {"atoms": "As5–Br7", "length_ang": 2.852, "bond_order": 0.32}, {"atoms": "As5–O9", "length_ang": 1.961, "bond_order": 0.54}, {"atoms": "O8–H17", "length_ang": 1.042, "bond_order": 0.63}, {"atoms": "O8–H20", "length_ang": 1.227, "bond_order": 0.4}, {"atoms": "O9–H20", "length_ang": 1.192, "bond_order": 0.44}]}], "net_reaction": {"about": "That bond's reaction with the neutral reagent, between separate molecules in the continuum with no explicit water, each at 1 mol/L but for water, which is pure. The path's own products may differ from these, as by taking up water. Against eight measured equilibria, ωB97M-V's net reactions are 28 kJ/mol (109%) too favourable for the four in which HF replaces a borate's OH, and 6 (47%) off on average for the rest.", "smiles": "BrBr + [OH][In]([OH])(<-[OH2])[AsH2] >> [AsH2]Br + [OH][In]([OH])(<-[OH2])[Br]", "free_energy_at_25_C_kJ_per_mol": {"ωB97M-V": -207.6, "PBE0-D3(BJ)": -201.5, "r²SCAN-D4": -205.0, "LC-ωPBE-D3(BJ)": -211.1, "CCSD(T)": -204.7, "ωB97M-V in C-PCM": -198.2}, "energy_without_thermal_terms_by_ωB97M-V_kJ_per_mol": -205.4}, "other_saddles_or_held_points": {"about": "These are the structures' own B3LYP-D4 energies, with no thermal terms, above the separate reactants. None is on the paths above.", "list": [{"between": ["an intermediate with the bond whole, and a new group other than water on the metal, after the oxidant has split", "an intermediate with the bond whole, and a new group other than water on the metal, after the oxidant has split"], "is_a_saddle": true, "energy_kJ_per_mol": -239.0, "changing_bonds_ang": ["O–H 1.40", "As–Br 2.87", "As–O 1.99", "O–H 1.07", "O–H 1.18", "O–H 1.24"]}, {"between": ["an intermediate with the bond whole, and a new group other than water on the metal, after the oxidant has split", "an intermediate with the bond whole, and a new group other than water on the metal, after the oxidant has split"], "is_a_saddle": true, "energy_kJ_per_mol": -233.9, "changing_bonds_ang": ["O–H 1.46", "As–O 1.90", "As–O 2.49", "O–H 1.22", "O–H 1.05", "O–H 1.20"]}, {"between": ["the products' complex", "an intermediate with the bond whole, and a new group other than water on the metal, after the oxidant has split"], "is_a_saddle": false, "energy_kJ_per_mol": -226.5, "changing_bonds_ang": ["In–As 4.21"]}]}, "starts_in_the_search": 7238, "doubts": ["Some of these results are doubtful; see the notes after them."], "series": ["In(OH)₂(H₂O) bound to an element of group V, in which what changes is the group that leaves", "M(OH)₂(H₂O)–AsH₂, in which what changes is the element M", "In(OH)₂(H₂O)–AsH₂ with each etchant"], "structures_ang": {"the separate cluster": ["O -0.539 2.284 -0.703", "In -0.107 0.570 0.389", "O -0.529 -0.839 -1.438", "O -1.982 0.349 1.265", "As 2.180 -0.184 1.342", "H 0.273 2.638 -1.095", "H -0.407 -1.780 -1.226", "H -1.444 -0.767 -1.762", "H -1.946 -0.334 1.951", "H 2.767 -0.292 -0.064", "H 1.734 -1.646 1.341"], "held point 1": ["O 0.465 -0.446 -1.327", "In -0.126 -0.167 0.673", "O 1.735 0.466 1.417", "O 0.623 -2.476 1.014", "As -2.360 -0.611 1.926", "Br -3.356 1.013 -4.485", "Br -3.306 0.256 -2.268", "O -0.526 2.167 0.132", "O 3.080 -1.741 1.879", "O 0.247 1.921 -2.446", "H -0.083 -1.123 -1.750", "H 1.620 1.047 2.184", "H 0.131 -2.874 1.750", "H 1.560 -2.393 1.337", "H -2.842 0.829 1.763", "H -3.067 -1.068 0.646", "H -0.284 2.263 -0.827", "H -1.477 2.355 0.184", "H 2.667 -0.833 1.733", "H 3.786 -1.816 1.220", "H 1.137 2.256 -2.630", "H 0.376 0.974 -2.125"], "intermediate 1": ["O 0.024 1.283 2.115", "In -0.154 0.612 0.187", "O -0.711 -0.269 -1.603", "O 1.458 1.927 -0.726", "As -2.117 -1.457 1.225", "Br 4.309 0.496 -0.146", "Br -1.201 -2.776 3.015", "O 0.548 -2.614 -1.354", "O -1.705 2.285 -0.246", "O 1.446 -0.957 0.574", "H -0.750 1.818 2.345", "H -0.413 0.286 -2.341", "H 1.466 2.826 -0.356", "H 2.377 1.570 -0.580", "H -2.664 -2.627 0.431", "H -3.411 -1.112 1.935", "H 1.150 -2.790 -2.093", "H 0.045 -1.789 -1.609", "H -1.473 3.156 0.117", "H -1.869 2.430 -1.193", "H 2.357 -0.613 0.396", "H 1.289 -1.683 -0.090"], "held point 2": ["O -2.312 -1.908 -0.669", "In -0.673 -0.799 -0.091", "O -0.575 -0.518 1.973", "O 0.845 -2.520 -0.028", "As 2.006 0.733 0.095", "Br 0.222 2.438 -3.039", "Br 3.436 -0.094 1.853", "O -0.001 -0.705 -2.241", "O -0.837 2.138 2.056", "O -1.421 1.303 -0.428", "H -2.766 -2.247 0.117", "H -0.699 1.155 2.179", "H 1.009 -2.824 0.881", "H 0.539 -3.305 -0.514", "H 2.130 2.194 0.480", "H 3.084 0.753 -0.972", "H 0.096 0.225 -2.583", "H -0.644 -1.137 -2.830", "H -1.313 -0.988 2.391", "H 0.047 2.530 2.128", "H -0.956 1.768 -1.167", "H -1.218 1.811 0.408"], "the products' complex": ["O 0.755 -0.535 1.046", "In 1.326 0.823 -0.491", "O 1.642 2.416 1.204", "O -0.912 1.369 -0.408", "As -2.264 -2.293 -0.254", "Br 1.534 2.743 -2.253", "Br 3.846 0.050 -0.440", "O 0.607 -0.659 -2.074", "O -0.422 -2.397 -0.423", "O -1.512 0.403 2.014", "H 1.525 -0.809 1.566", "H 1.620 1.989 2.077", "H -1.292 1.119 0.481", "H -1.093 2.314 -0.531", "H -2.503 -3.587 -1.029", "H -2.498 -1.433 -1.500", "H 0.196 -1.437 -1.581", "H 0.940 3.089 1.235", "H -2.167 -0.305 1.905", "H -0.007 -1.801 0.268", "H -0.633 -0.036 1.821", "H 1.312 -1.024 -2.634"], "held point 3": ["O 2.391 0.341 -1.079", "In 0.413 0.500 -0.560", "O 0.001 -1.392 -1.765", "O 0.775 2.338 0.782", "As 0.826 -1.170 1.883", "Br 2.118 -3.159 1.459", "Br -1.376 1.904 3.149", "O -0.038 1.825 -2.359", "O -2.197 -2.018 -0.397", "O -1.588 0.536 -0.027", "H 2.920 0.916 -0.506", "H -3.024 -2.109 -0.894", "H 0.180 2.296 1.580", "H 1.681 2.376 1.130", "H 1.619 -0.719 3.092", "H -0.287 -1.861 2.643", "H -0.978 1.849 -2.607", "H 0.443 1.579 -3.167", "H 0.720 -2.042 -1.710", "H -2.123 -1.045 -0.168", "H -1.668 0.876 0.887", "H -0.807 -1.822 -1.365"], "intermediate 2": ["O 1.408 -0.080 -0.802", "In -0.540 0.157 -0.173", "O -0.997 -2.003 -0.802", "O 0.058 2.179 0.757", "As 0.592 -1.160 2.565", "Br 0.563 -3.691 1.586", "Br 0.731 1.223 3.852", "O -1.201 1.062 -2.101", "O 1.215 1.163 -3.170", "O -2.314 0.180 0.836", "H 1.629 -1.024 -0.845", "H 1.454 0.636 -2.355", "H 0.279 2.063 1.711", "H 0.862 2.547 0.351", "H 1.996 -1.441 3.062", "H -0.121 -1.697 3.788", "H -0.380 1.211 -2.661", "H -1.649 1.920 -2.013", "H -0.568 -2.640 -0.182", "H 1.346 0.561 -3.918", "H -2.417 1.039 1.273", "H -1.948 -2.204 -0.759"], "held point 4": ["O -1.536 -1.522 1.473", "In -0.311 -0.805 -0.354", "O 0.910 -2.392 0.026", "O 1.278 0.215 -1.624", "As 1.273 0.833 2.198", "Br 3.492 1.220 0.689", "Br -0.758 0.605 4.017", "O -0.150 2.421 -2.112", "O -1.474 0.893 -0.367", "O -1.446 -1.652 -2.088", "H -1.409 -0.928 2.249", "H -1.518 1.261 0.530", "H 0.878 1.074 -1.943", "H 2.040 0.477 -1.059", "H 2.202 0.368 3.304", "H 1.351 2.301 2.576", "H -0.629 2.452 -2.954", "H -1.433 -2.623 -2.150", "H 1.648 -2.377 -0.602", "H -0.768 1.973 -1.467", "H -1.257 -2.402 1.778", "H -2.384 -1.393 -2.122"], "saddle 1": ["O -1.857 -0.322 1.266", "In -0.329 -0.256 -0.439", "O -0.637 -2.237 -0.868", "O 1.405 0.025 -1.925", "As 1.263 1.132 1.298", "Br 0.708 3.520 1.417", "Br 2.060 -1.775 1.324", "O -1.407 1.192 -1.457", "O -0.753 -1.860 3.138", "O 0.034 1.523 -3.650", "H -2.007 0.557 1.651", "H -1.143 -2.747 3.189", "H 1.692 -0.819 -2.312", "H 1.052 0.576 -2.683", "H 2.737 1.316 1.077", "H 1.180 0.882 2.775", "H -2.350 0.968 -1.469", "H -0.634 1.503 -2.905", "H 0.069 -2.737 -0.428", "H 0.123 -1.993 2.715", "H -1.519 -0.897 2.013", "H 0.314 2.448 -3.726"], "held point 5": ["O 0.952 1.311 -1.405", "In 0.070 -0.535 -1.179", "O -0.385 -1.393 0.657", "O 2.109 -1.519 -1.132", "As -2.492 1.053 -0.583", "Br -0.875 -1.739 -3.217", "Br -3.915 1.583 -2.456", "O 0.753 2.656 0.917", "O -0.722 0.762 2.362", "O 1.877 -2.677 1.247", "H 0.440 1.835 -2.042", "H -1.233 -1.860 0.598", "H 2.838 -0.878 -1.174", "H 2.207 -2.011 -0.263", "H -3.606 0.541 0.310", "H -2.456 2.459 -0.017", "H 1.653 2.777 1.254", "H 0.863 2.176 0.050", "H -0.199 1.454 1.900", "H -0.621 -0.032 1.785", "H 1.789 -3.642 1.225", "H 0.950 -2.320 1.163"], "saddle 2": ["O 0.837 2.543 0.280", "In 1.262 0.697 -0.603", "O 2.998 -0.403 -0.495", "O 0.703 0.004 1.566", "As -0.985 -0.780 -1.166", "Br 1.427 1.630 -3.083", "Br 0.802 -2.937 -1.706", "O -1.674 2.404 0.612", "O -2.331 0.617 -0.878", "O 0.905 -2.671 1.630", "H 1.036 3.264 -0.338", "H 2.794 -1.274 -0.879", "H 0.779 -0.987 1.649", "H 1.316 0.374 2.221", "H -1.523 -1.111 -2.524", "H -1.649 -1.766 -0.252", "H -0.643 2.512 0.507", "H -1.835 2.157 1.537", "H -3.200 0.249 -0.643", "H -2.023 1.475 -0.111", "H 0.118 -3.100 2.001", "H 0.887 -2.898 0.675"]}, "notes_on_the_results": {"doubts": ["The highest point of the climb is held point 1, and no saddle, so the barrier is only a rough one."]}, "run_times": ["search by a learned potential (OrbMol-v2) plus a model of solvation, 6 runs (11 to 22 atoms): 99 to 1,805 s each on 16 vCPUs (AMD EPYC, Intel Xeon).", "convergence of saddles, with the descents to their ends, by B3LYP-D4 in C-PCM water, in PySCF, 17 runs (22 atoms): 241 to 2,452 s each on 8 vCPUs (AMD EPYC, Intel Xeon).", "relaxation of the lowest candidates by B3LYP-D4 in C-PCM water, in PySCF, 8 runs (22 atoms): 88 to 1,098 s each on 8 vCPUs (AMD EPYC, Intel Xeon).", "vibrations by B3LYP-D4 in C-PCM water, in PySCF, 13 runs (22 atoms): 928 to 1,558 s each on 16 vCPUs (AMD EPYC, Intel Xeon).", "def2-TZVPD single points in PySCF, in four functionals in SMD water, and in ωB97M-V also in C-PCM and a vacuum, 16 runs (22 atoms): 467 to 819 s each on 8 vCPUs (AMD EPYC, Intel Xeon).", "relaxation of the lowest candidates by B3LYP-D4 in C-PCM water, in PySCF, 5 runs (2 to 11 atoms): 15 to 268 s each on 4 vCPUs (AMD EPYC).", "vibrations by B3LYP-D4 in C-PCM water, in PySCF, 5 runs (2 to 11 atoms): 10 to 253 s each on 4 vCPUs (AMD EPYC).", "search by a learned potential (OrbMol-v2) plus a model of solvation, 3 runs (2 to 9 atoms): 14 to 212 s each on 4 vCPUs (AMD EPYC).", "def2-TZVPD single points in PySCF, in four functionals in SMD water, and in ωB97M-V also in C-PCM and a vacuum, 5 runs (2 to 11 atoms): 29 to 150 s each on 4 vCPUs (AMD EPYC)."]}